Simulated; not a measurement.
{"series": "Au adatoms on graphene, under strain", "what_changes": "the biaxial strain", "about": "These values are gathered from the members' own records, and the series may have further members that aren't given here. A pair of members is compared in the methods that have both. The methods disagree on it if two put it in opposite orders, each by more than any stated margin, and it's otherwise too close to tell if one is within that margin. Signs are counted likewise. A percentage is null where the mean size is within the margin. Agreement between methods doesn't show that they're right.", "quantities": [{"quantity": "barrier for hopping, in the easiest direction, in eV", "methods_and_checks": ["Plane-wave PAW in the DFT code. Sites and paths were searched on a learned potential that was corrected to each member's first method, and were converged in every semilocal one, while any hybrid's values are single points. A barrier for hopping is the highest saddle on the lowest route that was found from the adatom's lowest site to a copy of it, less that site's energy. On flat faces, mostly of metals, r²SCAN+rVV10's barriers have a median error of 26% against 87 measurements, which misses our mark of 20%. Only 9 of them weren't on metals."], "members": [{"member": "no strain", "r²SCAN+rVV10": 0.028, "rev-vdW-DF2": 0.033, "PBEsol": 0.037}, {"member": "1.5% of biaxial tension", "r²SCAN+rVV10": 0.03, "rev-vdW-DF2": 0.035, "PBEsol": 0.036}, {"member": "3% of biaxial tension", "r²SCAN+rVV10": 0.033, "rev-vdW-DF2": 0.039, "PBEsol": 0.036}], "agreement": {"margin": 0.02, "all methods": {"on_each_member's_sign": {"agree": 3, "disagree": 0}, "on_each_pair's_order": {"agree": 0, "disagree": 0, "too_close_to_tell": 3}}, "rev-vdW-DF2 against r²SCAN+rVV10": {"on_each_member's_sign": {"agree": 3, "disagree": 0}, "on_each_pair's_order": {"agree": 0, "disagree": 0, "too_close_to_tell": 3}, "mean_difference": 0.00533, "mean_absolute_difference_as_percent_of_the_mean_size": 17.6, "mean_absolute_difference_in_changes_between_members_as_percent_of_their_mean_size": null}, "PBEsol against r²SCAN+rVV10": {"on_each_member's_sign": {"agree": 3, "disagree": 0}, "on_each_pair's_order": {"agree": 0, "disagree": 0, "too_close_to_tell": 3}, "mean_difference": 0.006, "mean_absolute_difference_as_percent_of_the_mean_size": 19.8, "mean_absolute_difference_in_changes_between_members_as_percent_of_their_mean_size": null}}}, {"quantity": "adsorption energy, in eV", "methods_and_checks": ["Plane-wave PAW in the DFT code. Sites and paths were searched on a learned potential that was corrected to each member's first method, and were converged in every semilocal one, while any hybrid's values are single points. An adsorption energy is from the clean slab and the free atom, and is negative where the atom binds. Against 26 measured adsorption energies of metal atoms, nearly all on metals, r²SCAN+rVV10's median error is 26% (0.53 eV; always guessing the measured median gives 15%), and it binds too strongly in 21. That misses our mark of 10%."], "members": [{"member": "no strain", "r²SCAN+rVV10": -0.5, "rev-vdW-DF2": -0.384, "PBEsol": -0.408}, {"member": "1.5% of biaxial tension", "r²SCAN+rVV10": -0.528, "rev-vdW-DF2": -0.405, "PBEsol": -0.444}, {"member": "3% of biaxial tension", "r²SCAN+rVV10": -0.564, "rev-vdW-DF2": -0.436, "PBEsol": -0.491}], "agreement": {"margin": 0.02, "all methods": {"on_each_member's_sign": {"agree": 3, "disagree": 0}, "on_each_pair's_order": {"agree": 3, "disagree": 0}}, "rev-vdW-DF2 against r²SCAN+rVV10": {"on_each_member's_sign": {"agree": 3, "disagree": 0}, "on_each_pair's_order": {"agree": 3, "disagree": 0}, "mean_difference": 0.122, "mean_absolute_difference_as_percent_of_the_mean_size": 23.1, "mean_absolute_difference_in_changes_between_members_as_percent_of_their_mean_size": 18.7}, "PBEsol against r²SCAN+rVV10": {"on_each_member's_sign": {"agree": 3, "disagree": 0}, "on_each_pair's_order": {"agree": 3, "disagree": 0}, "mean_difference": 0.083, "mean_absolute_difference_as_percent_of_the_mean_size": 15.6, "mean_absolute_difference_in_changes_between_members_as_percent_of_their_mean_size": 29.7}}}]}